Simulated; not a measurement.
{"series": "Cu in place of Si at the grain boundaries of WSi2 (C11b)", "what_changes": "the boundary", "about": "These values are gathered from the members' own records, and the series may have further members that aren't given here. A pair of members is compared in the methods that have both. The methods disagree on it if two put it in opposite orders, each by more than any stated margin, and it's otherwise too close to tell if one is within that margin. Signs are counted likewise. A percentage is null where the mean size is within the margin. Agreement between methods doesn't show that they're right.", "quantities": [{"quantity": "segregation energy, in eV: the guest's lowest form at the boundary less its lowest in the bulk, so negative where it's bound"}, {"quantity": "change in the ideal work of separation, in eV for each guest, when the boundary is parted into two free faces, with the guest in its lowest form on or just under either face", "methods_and_checks": ["r²SCAN relaxations, from a learned potential's search, with the other methods as single points on those structures, scaled to their own lattices. They're at 0 K, with one guest in a small periodic cell. A guest is kept to its named sort of site, in the bulk too, though it may prefer another. In our tests on 6 cases in conducting compounds, twice the area moved the lowest segregation energy by 0.03 eV on average (3% of the mean size, and at most 0.05 eV), and the change in the work of separation by 0.02 eV on average (2% of the mean size, and at most 0.03 eV). Harder searches on other potentials found a form over 0.05 eV lower, in the bulk or at the boundary, in 1 of 20 random cases, and on the faces in 1 of 20. The wider cells were of NiAl, RuAl and TiN, the searches were in those, ZrN and TaN, and neither had a silicide or an antisite. Too few measurements could be compared to pass or fail our changes to cohesion in conducting compounds. r²SCAN had the right sign for 0 of 2 guests that mechanical tests find to strengthen NiAl's boundaries, or for 2 of 2 with the guest left where the cut finds it. No other compound was checked."], "members": [{"member": "(103)[010] symmetric tilt boundary", "r²SCAN": 0.94, "PBEsol": 0.92, "RPBE": 0.76}, {"member": "(211) twin boundary"}, {"member": "(112)[1-10] symmetric tilt boundary"}, {"member": "(114)[1-10] symmetric tilt boundary", "r²SCAN": 0.77, "PBEsol": 0.7, "RPBE": 0.61}]}]}